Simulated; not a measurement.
{"formula": "TiO2", "space_group": "Pbcn", "property": "band gap under pressure", "method": {"name": "r²SCAN, from cells of slightly less and more volume with the shape and atoms relaxed, at 0 K", "program": "dft", "known_error": "In our tests of r²SCAN on nine mostly stiff crystals without moments, the gap's dE/d ln V was on average 1.0 eV from the measured one and its dE/dP 7 meV per GPa, though a soft crystal's error per GPa can be many times that."}, "notes": ["The remaining notes are on the crystal's structure and ground state.", "A crystal with this formula and space group has been made, but this one began from another, predicted structure, and needn't have the same arrangement of atoms.", "The gap in r²SCAN is typically 20 to 30% too narrow, by our tests."], "caution": "Some of these results are doubtful; see the notes after them.", "values": {"gap_slope_with_pressure_meV_per_GPa": null, "gap_slope_with_log_volume_eV": null, "least_direct_gap_slope_with_log_volume_eV": null, "hydrostatic_bulk_modulus_GPa": 206}, "measured": ["Measured on TiO2 (rutile, P42/mnm): bulk modulus 211.5 GPa (adiabatic).", "Measured on TiO2 (rutile, P42/mnm): bulk modulus 216 GPa (298 K).", "Measured on TiO2 (phase not stated): bulk modulus 208 GPa."], "structure": {"cell": {"a": 4.543, "b": 5.512, "c": 14.862}, "sites": [["Ti", "4c", 0, 0.039, 0.25], ["Ti", "8d", -0.0001, 0.3581, 0.0839], ["O", "8d", 0.2073, 0.3687, 0.5299], ["O", "8d", 0.2147, 0.0887, 0.3626], ["O", "8d", 0.2258, 0.3355, 0.1955]], "relaxed_in": "r²SCAN", "starting_structure": "a calculated one from the Materials Project"}, "ground_state": {"method": "r²SCAN", "program": "dft", "energy_above_hull_meV_per_atom": 16, "band_gap_eV": 2.53, "magnetic_order": "none"}, "notes_on_the_results": {"notes": ["With 2% less and more volume (steps of 0.02 in ln V), and the shape and atoms relaxed, the pressure changes by +4.57 and −3.67 GPa, which is a bulk modulus of 206 GPa. Each 1% of volume changes a by 0.47%, b by 0.31% and c by 0.22%.", "The r²SCAN gap changes by +62 meV when squeezed and by +20 meV when stretched. Those make no single slope. The squeezed side alone gives a dE/d ln V of −3.12 eV and the stretched side 1.00, and neither counts as a result.", "The least direct gap changes by +62 meV when squeezed and by +20 meV when stretched. Those make no single slope. The squeezed side alone gives a dE/d ln V of −3.12 eV and the stretched side 1.00, and neither counts as a result.", "The remaining notes are on the crystal's structure and ground state.", "The crystal lies 16 meV per atom above another structure of this formula, a measured one (COD 7206075) in space group I4_1/amd."]}, "run_times": {"this_property": ["r²SCAN relaxation in a fixed cell, 6 runs (36 atoms, 112 k-points): from 61 s (5 steps) to 95 s (8 steps) on 16 vCPUs (Intel Xeon), summing to 8.0 min.", "r²SCAN single point with band energies, 3 runs (36 atoms, 24 k-points): from 15 s to 23 s (both of those: bands at 33 k-points) on 16 vCPUs (Intel Xeon), summing to 54 s.", "Together these used 2.4 vCPU-hours."]}}